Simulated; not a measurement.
{"material": "Hf0.5Zr0.5O2 with Gd on 6.25% of the cation sites and compensating vacancies on 1.56% of the O sites, as a (111) film at +3% biaxial strain", "series": ["Hf0.5Zr0.5O2 with 2 X on cation sites and 1 anion vacancy, in a cell of 32 formula units, as a (111) film at +3% strain: the element X changes", "Hf0.5Zr0.5O2 with 2 Gd on cation sites and 1 anion vacancy, in a cell of 32 formula units, as a (111) film: the strain changes", "Fluorite oxides with 2 Gd on cation sites and 1 anion vacancy, in a cell of 32 formula units, as a (111) film at +3% strain: the host changes"], "method": "Plane-wave PAW DFT in our DFT code, with static nuclei, in a neutral periodic cell of 32 formula units, Hf15Zr15Gd2O63. Structures were searched with the learned potential PET-MAD, which also proposed the steps, and relaxed on r²SCAN+rVV10's forces at the k-point (¼, ¼, ¼). Values in r²SCAN, PBEsol and LDA are each relaxed again in that functional, on its own lattice, and HSE06's are single points on the r²SCAN+rVV10 structures. Energies, gaps and charges are taken on four k-points that include Γ, after a search for lower electronic states, which also tries spin in the main method, and in the others if the gap is narrow. A gap is between the last filled and the first empty level there, a defect's included. The smooth cutoff is centred at 570 eV, or 510 eV in HSE06. The film is a bulk cell with no surfaces, whose plane is held at this strain from the same composition's stress-free polar phase (positive is tensile). It can stretch and shear out of that plane. The polar phase's long axis is a, its polar and spacer layers alternate along b, and its polar axis is c. Space groups are those of the pure oxides. The starting state was tested for a plateau by relaxing its atoms further, towards 0.001 eV/Å, and then its cell if they moved, and any fall of over 0.5 meV per formula unit was kept. The reversed states and any minimum on a route weren't tested so. The cations are in one fixed quasi-random arrangement. The 4f shell of Gd is held in the core. Coordinations are Hoppe's effective ones, with their weighted bond lengths. The dopants' and vacancies' sites aren't searched again in the reversed state, so it can differ in energy. Uniform reversal is a climbing elastic band on which the rows of anions along c are held in step, as is the ions' net shift along a and b. The atoms are otherwise free. A barrier is its top over the starting state. That top wasn't tested for a second unstable direction, so a lower way may lie beside it. The polarisation is half the charge that a reversal moves along c, by Berry phases. Those phases, and the images' and the reversed state's energies, are at (¼, ¼, ¼). The steepest slope is the field along c at which the band's own path would run downhill throughout. Nothing is relaxed in a field, so it only estimates the intrinsic coercive field. Real films switch by nuclei and moving walls, at lower fields. The free path holds no atoms, and its barrier depends on the cell's size. It was searched with PET-MAD, on which its way between the saddles rests. The other methods have only the saddle that is highest in the main one.", "known_errors": ["The checks against measurements give mean differences, for r²SCAN+rVV10 unless another method is named. Our marks were set beforehand. A value's is in brackets, and changes between compositions or stresses have to be within 50% of their size, with 80% going the right way.", "The polarisation by the tetragonal route, against spontaneous ones inferred from Y-doped HfO2 films: 12% off on 3 values (mark 20%). This met our marks.", "That polarisation, against √3 times the remanent one of (111) HfO2 films with Ce, Y or Zr: 2.1 times as large on 5 values (mark 20%); the changes are 46% off; 2 of 2 go the right way. This missed our marks. A remanent value counts only the part of a film that is polar and switches.", "The steepest slope of a uniform reversal's energy against its polarisation, on the route where it's least, against the coercive fields along c of (111) HfO2 films with Ce, Y or Zr: 7.7 times as large on 5 values (mark 50%). This missed our marks. Films switch by nuclei and moving walls.", "Barriers have no measured values. Other dopants weren't checked, nor the effects of vacancies or strain.", "VASP's r²SCAN+rVV10 differs by 4% on 22 barriers (of 74 meV per formula unit on average).", "In undoped crystals, on 24 barriers (of 106 meV per formula unit on average), the differences from the RPA are 5% for r²SCAN+rVV10, 7% for r²SCAN, 5% for PBEsol, 9% for LDA and 12% for HSE06.", "The free path is searched twice, the second time harder, and the lower sound one is kept. ", "Our DFT code warns that the Berry phases' mesh is coarse, but 2×2×4 k-points changed 15 polarisations by 0.3% at most.", "Another quasi-random arrangement of the dopants changed 48 uniform barriers by 11% on average, and 37 meV per formula unit at most."], "starting_state": {"r²SCAN+rVV10": {"a_b_c_A": [5.33, 5.128, 5.14], "angles_deg": [92.1, 92.3, 92.0], "volume_per_cation_site_A3": 35.04, "by_element": {"Gd": {"coordination": 6.5, "bond_A": 2.32, "bader_charge_e": 2.21}, "Hf": {"coordination": 6.5, "bond_A": 2.141, "bader_charge_e": 2.73}, "Zr": {"coordination": 6.3, "bond_A": 2.146, "bader_charge_e": 2.69}, "O": {"coordination": 3.3, "bond_A": 2.151, "bader_charge_e": -1.36}}, "mean_anion_shifts_from_fluorite_A": {"tetragonal_along_a": 0.361, "polar_along_c": 0.224, "antipolar_along_c": 0.232}, "mean_stress_in_the_plane_GPa": 8.1}, "gap_eV": {"r²SCAN+rVV10": 3.85, "HSE06": 4.95}}, "uniform_reversal": {"by the tetragonal structure": {"motion": "The threefold oxygens go back through their fluorite sites, and the same layers end polar.", "barrier_meV_per_formula_unit": {"r²SCAN+rVV10": 18.3, "r²SCAN": 15.4, "PBEsol": 16.0, "HSE06": 19.1}, "polarisation_uC_per_cm2": {"r²SCAN+rVV10": 37.4, "r²SCAN": 33.1, "PBEsol": 37.9, "LDA": 41.0}, "steepest_slope_as_a_field_there_and_back_MV_per_cm": {"r²SCAN+rVV10": [11.0, 2.6], "r²SCAN": [13.9, 1.7], "PBEsol": [13.3, 2.6], "LDA": [11.3, 3.6]}, "reversed_state's_energy_meV_per_formula_unit": {"r²SCAN+rVV10": 10.8, "r²SCAN": 10.0, "PBEsol": 9.9, "LDA": 9.2}, "r²SCAN+rVV10": {"band": "It began as a straight one by the undistorted tetragonal structure, since a band by way of the relaxed tetragonal minimum was higher.", "polarisation_normal_to_the_film_uC_per_cm2": 21.0, "anions'_mean_travel_against_the_cations_A": 0.43, "effective_charge_of_an_anion_over_that_travel_e": -1.93, "images": {"charge_switched_uC_per_cm2": [0.0, 6.5, 13.7, 21.6, 29.4, 37.1, 41.4, 42.8, 46.4, 49.9, 60.3, 68.4, 74.8], "energy_meV_per_formula_unit": [0.0, 3.1, 9.1, 13.0, 11.8, 8.2, 6.9, 12.0, 17.1, 18.1, 17.2, 13.3, 10.8], "largest_force_left_eV_per_A": 0.08}}, "top": {"r²SCAN+rVV10": {"a_b_c_A": [5.296, 5.146, 5.112], "angles_deg": [92.3, 93.0, 92.2], "volume_per_cation_site_A3": 34.73, "by_element": {"Gd": {"coordination": 6.8, "bond_A": 2.308, "bader_charge_e": 2.21}, "Hf": {"coordination": 6.2, "bond_A": 2.123, "bader_charge_e": 2.73}, "Zr": {"coordination": 6.1, "bond_A": 2.136, "bader_charge_e": 2.69}, "O": {"coordination": 3.1, "bond_A": 2.138, "bader_charge_e": -1.36}}, "mean_anion_shifts_from_fluorite_A": {"tetragonal_along_a": 0.317, "polar_along_c": -0.06, "antipolar_along_c": -0.098}, "mean_stress_in_the_plane_GPa": 4.5}, "gap_eV": {"r²SCAN+rVV10": 3.94, "HSE06": 5.05}}}, "with the layers changing roles": {"motion": "The spacer layers turn polar as the polar ones turn into spacers. Halfway is the Pbcn structure, or the tetragonal one where the antipolar shift vanishes.", "no_band_to_a_reversed_state": "In r²SCAN+rVV10 the reversed state relaxed to a structure nearer to the tetragonal phase. It ended 0.29 Å rms from the pure tetragonal phase, with 1 atom over 0.7 Å from its sites, and 28% of the way to the polar phase."}, "across the cation planes": {"motion": "The threefold oxygens go on through a plane of cations, by the Pbcm structure. That moves charge the opposite way to the other two routes.", "barrier_meV_per_formula_unit": {"r²SCAN+rVV10": 165.5, "r²SCAN": 177.3, "PBEsol": 165.3, "LDA": 166.5, "HSE06": 192.9}, "polarisation_uC_per_cm2": {"r²SCAN+rVV10": 73.9, "r²SCAN": 76.5, "PBEsol": 74.0, "LDA": 73.2}, "steepest_slope_as_a_field_there_and_back_MV_per_cm": {"r²SCAN+rVV10": [18.9, 17.1], "r²SCAN": [19.1, 17.7], "PBEsol": [19.0, 17.5], "LDA": [20.4, 19.1]}, "reversed_state's_energy_meV_per_formula_unit": {"r²SCAN+rVV10": -4.6, "r²SCAN": -4.5, "PBEsol": -5.5, "LDA": -6.4}, "r²SCAN+rVV10": {"polarisation_normal_to_the_film_uC_per_cm2": 41.5, "anions'_mean_travel_against_the_cations_A": 0.811, "effective_charge_of_an_anion_over_that_travel_e": -2.02, "images": {"charge_switched_uC_per_cm2": [0.0, 9.5, 20.5, 34.2, 51.7, 71.6, 92.3, 111.0, 127.2, 138.9, 147.7], "energy_meV_per_formula_unit": [0.0, 8.5, 39.4, 95.0, 145.3, 165.1, 145.1, 97.1, 38.2, 4.0, -4.6], "largest_force_left_eV_per_A": 0.07}}, "top": {"r²SCAN+rVV10": {"a_b_c_A": [5.369, 5.069, 5.095], "angles_deg": [93.3, 92.3, 92.2], "volume_per_cation_site_A3": 34.55, "by_element": {"Gd": {"coordination": 6.1, "bond_A": 2.329, "bader_charge_e": 2.21}, "Hf": {"coordination": 6.1, "bond_A": 2.129, "bader_charge_e": 2.71}, "Zr": {"coordination": 5.9, "bond_A": 2.137, "bader_charge_e": 2.67}, "O": {"coordination": 3.0, "bond_A": 2.129, "bader_charge_e": -1.35}}, "mean_anion_shifts_from_fluorite_A": {"tetragonal_along_a": 0.337, "polar_along_c": 0.612, "antipolar_along_c": 0.609}, "mean_stress_in_the_plane_GPa": 9.8}, "gap_eV": {"r²SCAN+rVV10": 3.96, "HSE06": 4.98}}}}, "easiest_uniform_route": {"r²SCAN+rVV10": "by the tetragonal structure", "r²SCAN": "by the tetragonal structure", "PBEsol": "by the tetragonal structure", "HSE06": "by the tetragonal structure"}, "lowest_free_path_found": {"search": "PET-MAD relaxed 8 paths, towards 2 reversed states. The one that was kept, by its r²SCAN+rVV10 top, began as the route by the tetragonal structure, taken as a moving front. It has 1 high summit in PET-MAD, of which r²SCAN+rVV10 refined 1.", "barrier_meV_per_formula_unit": {"r²SCAN+rVV10": 12.1, "r²SCAN": 9.9, "PBEsol": 11.2, "LDA": 10.2, "HSE06": 14.0}, "r²SCAN+rVV10": {"barrier_eV_per_cell": 0.39, "barrier_over_the_lowest_uniform_one": 0.66, "rows_of_oxygen_at_the_top": {"under a fifth of the way": 0, "on their way": 3, "over four fifths of the way": 5}}, "top": {"r²SCAN+rVV10": {"a_b_c_A": [5.321, 5.125, 5.121], "angles_deg": [92.4, 92.6, 92.1], "volume_per_cation_site_A3": 34.82, "by_element": {"Gd": {"coordination": 6.7, "bond_A": 2.309, "bader_charge_e": 2.21}, "Hf": {"coordination": 6.2, "bond_A": 2.123, "bader_charge_e": 2.73}, "Zr": {"coordination": 6.2, "bond_A": 2.143, "bader_charge_e": 2.69}, "O": {"coordination": 3.2, "bond_A": 2.142, "bader_charge_e": -1.36}}, "mean_anion_shifts_from_fluorite_A": {"tetragonal_along_a": 0.337, "polar_along_c": -0.144, "antipolar_along_c": -0.145}, "mean_stress_in_the_plane_GPa": 5.4}, "gap_eV": {"r²SCAN+rVV10": 3.93, "HSE06": 5.03}}}, "changes": {"from": "Hf0.5Zr0.5O2 with Gd on 6.25% of the cation sites and compensating vacancies on 1.56% of the O sites, as a (111) film at 0% biaxial strain", "the barrier to uniform reversal by the tetragonal structure, in meV per formula unit": {"r²SCAN+rVV10": -33.6, "r²SCAN": -36.2, "PBEsol": -32.5, "HSE06": -31.0, "methods_agree_on_the_sign": "yes"}, "the barrier to uniform reversal across the cation planes, in meV per formula unit": {"r²SCAN+rVV10": 21.5, "r²SCAN": 22.7, "PBEsol": 19.7, "LDA": 21.6, "HSE06": 21.7, "methods_agree_on_the_sign": "yes"}, "the barrier on the lowest free path found, in meV per formula unit": {"r²SCAN+rVV10": -28.4, "r²SCAN": -30.0, "PBEsol": -26.5, "LDA": -24.2, "HSE06": -24.1, "methods_agree_on_the_sign": "yes", "note": "The two paths lead to different reversed states, by different routes, which the methods can rank differently."}, "the polarisation that reverses by the tetragonal structure, in μC/cm²": {"r²SCAN+rVV10": -11.4, "r²SCAN": -13.9, "PBEsol": -11.4, "LDA": -10.1, "methods_agree_on_the_sign": "yes"}, "the polarisation that reverses across the cation planes, in μC/cm²": {"r²SCAN+rVV10": 7.9, "r²SCAN": 9.1, "PBEsol": 7.8, "LDA": 7.1, "methods_agree_on_the_sign": "yes"}}, "r²SCAN+rVV10_structure_at_the_top_by_the_tetragonal_structure": {"cell_A": [[10.588, -0.135, -0.275], [-0.265, 10.284, -0.275], [-0.265, -0.135, 10.219]], "fractional_positions": {"Gd": "0.9863 0.0069 0.0249; 0.2516 0.5023 0.2751", "Hf": "0.9925 0.0024 0.5264; 0.9997 0.2637 0.7712; 0.9972 0.4988 0.5243; 0.0188 0.7484 0.2742; 0.2431 0.2302 0.5244; 0.2444 0.7322 0.5264; 0.5166 0.2474 0.2769; 0.5089 0.2635 0.7635; 0.5041 0.5147 0.0110; 0.4975 0.5115 0.5210; 0.5131 0.7463 0.2715; 0.7563 0.9937 0.7565; 0.7313 0.2415 0.0209; 0.7493 0.2363 0.5196; 0.7341 0.7518 0.0137", "Zr": "0.0186 0.2454 0.2748; 0.9914 0.5113 0.0283; 0.0009 0.7533 0.7717; 0.2504 0.9911 0.2690; 0.2519 0.9836 0.7574; 0.2304 0.2327 0.0059; 0.2555 0.4886 0.7631; 0.2383 0.7451 0.0137; 0.4821 0.0121 0.0222; 0.4939 0.0098 0.5218; 0.5076 0.7656 0.7605; 0.7525 0.9985 0.2646; 0.7547 0.4964 0.2616; 0.7569 0.4976 0.7616; 0.7524 0.7356 0.5109", "O": "0.1494 0.1275 0.1526; 0.1021 0.1054 0.3965; 0.1462 0.1116 0.6454; 0.0878 0.1403 0.8939; 0.1005 0.3703 0.1346; 0.1661 0.3500 0.3954; 0.0983 0.3639 0.6365; 0.1576 0.3753 0.8859; 0.1440 0.6301 0.1410; 0.1047 0.6137 0.4007; 0.1488 0.6124 0.6486; 0.0857 0.6303 0.8984; 0.0973 0.8701 0.1477; 0.1795 0.8522 0.3844; 0.0981 0.8608 0.6288; 0.1528 0.8699 0.8816; 0.3922 0.1636 0.1345; 0.3553 0.1341 0.3958; 0.3954 0.1254 0.6492; 0.3292 0.1083 0.8979; 0.4257 0.3929 0.3630; 0.3539 0.3741 0.6294; 0.4033 0.3722 0.8923; 0.4019 0.6139 0.1430; 0.3689 0.6482 0.4049; 0.3969 0.6221 0.6486; 0.3393 0.6182 0.8994; 0.3360 0.8973 0.1196; 0.4261 0.8979 0.3631; 0.3547 0.8740 0.6278; 0.4035 0.8762 0.8776; 0.6373 0.1193 0.1478; 0.6059 0.1144 0.3986; 0.6468 0.1310 0.6511; 0.5753 0.1408 0.9026; 0.5787 0.3727 0.1322; 0.6781 0.3508 0.3728; 0.6001 0.3759 0.6269; 0.6561 0.3785 0.8816; 0.6508 0.6246 0.1422; 0.6071 0.6104 0.3919; 0.6490 0.6279 0.6437; 0.5892 0.6360 0.8927; 0.5802 0.8641 0.1240; 0.6724 0.8501 0.3688; 0.6011 0.8782 0.6271; 0.6546 0.8789 0.8779; 0.8800 0.1470 0.1538; 0.8538 0.1176 0.4054; 0.8968 0.1274 0.6489; 0.8277 0.1359 0.8912; 0.8342 0.3950 0.1159; 0.9205 0.3802 0.3754; 0.8517 0.3783 0.6297; 0.9088 0.3949 0.8745; 0.8981 0.6365 0.1481; 0.8574 0.6188 0.3973; 0.8979 0.6240 0.6426; 0.8380 0.6330 0.8955; 0.8310 0.8881 0.1268; 0.9218 0.8783 0.3761; 0.8475 0.8844 0.6180; 0.8946 0.8815 0.8619"}}, "run_times": ["tighter r²SCAN+rVV10 relaxations of the phases in our DFT code, 6 runs (95 atoms): 62 to 149 s each on 8 vCPUs (AMD EPYC, Intel Xeon).", "one route's r²SCAN+rVV10 relaxations and elastic bands in our DFT code, with starts and steps from PET-MAD, 4 runs (95 atoms): 331 to 4,087 s each on 8 vCPUs (AMD EPYC, Intel Xeon).", "a search for paths with PET-MAD, and its r²SCAN+rVV10 saddles in our DFT code, 2 runs (95 atoms): 884 to 1,094 s each on 16 vCPUs (AMD EPYC).", "r²SCAN+rVV10 single points in our DFT code, with a search for lower electronic states and Bader charges (95 atoms): 1,523 s on 8 vCPUs (Intel Xeon).", "the phases, bands and saddle relaxed again in r²SCAN, in our DFT code, with steps from PET-MAD (95 atoms): 2,019 s on 8 vCPUs (Intel Xeon).", "tighter r²SCAN relaxations of the phases in our DFT code (95 atoms): 397 s on 8 vCPUs (Intel Xeon).", "r²SCAN single points in our DFT code, with a search for lower electronic states (95 atoms): 825 s on 8 vCPUs (Intel Xeon).", "the phases, bands and saddle relaxed again in PBEsol, in our DFT code, with steps from PET-MAD (95 atoms): 1,074 s on 8 vCPUs (AMD EPYC).", "tighter PBEsol relaxations of the phases in our DFT code (95 atoms): 247 s on 8 vCPUs (Intel Xeon).", "PBEsol single points in our DFT code, with a search for lower electronic states (95 atoms): 412 s on 8 vCPUs (AMD EPYC).", "the phases, bands and saddle relaxed again in LDA, in our DFT code, with steps from PET-MAD (95 atoms): 1,694 s on 8 vCPUs (Intel Xeon).", "tighter LDA relaxations of the phases in our DFT code (95 atoms): 681 s on 8 vCPUs (Intel Xeon).", "LDA single points in our DFT code, with a search for lower electronic states (95 atoms): 2,266 s on 8 vCPUs (Intel Xeon).", "HSE06 single points in our DFT code, with a search for lower electronic states (95 atoms): 2,954 s on 16 vCPUs (Intel Xeon).", "r²SCAN+rVV10 single points in our DFT code, with a search for lower electronic states and Berry phases (95 atoms): 1,133 s on 8 vCPUs (AMD EPYC).", "r²SCAN single points in our DFT code, with a search for lower electronic states and Berry phases (95 atoms): 1,862 s on 8 vCPUs (Intel Xeon).", "PBEsol single points in our DFT code, with a search for lower electronic states and Berry phases (95 atoms): 817 s on 8 vCPUs (AMD EPYC).", "LDA single points in our DFT code, with a search for lower electronic states and Berry phases (95 atoms): 767 s on 8 vCPUs (AMD EPYC)."]}